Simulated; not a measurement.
{"formula": "LaMgPtAl", "space_group": "Cmc2_1", "property": "electric field gradients and quadrupole couplings", "method": {"name": "r²SCAN", "program": "dft", "known_error": "These runs use's own PAW data, which differ from the ground state's."}, "notes": ["The gradients are for atoms at rest. Vzz is the tensor's principal value of largest size. A coupling is the size of eQVzz/h, for the isotope's tabulated quadrupole moment Q (Stone, IAEA, INDC(NDS)-0833, 2021).", "Spin–orbit coupling is left out, which can move the gradients at and beside Pt. In our tests it moved some heavy elements' by next to nothing, and Bi's in Bi₂Se₃ by over half.", "We haven't compared a gradient at Pt with measurement, so the known error doesn't cover it."], "caution": "Some of these results are doubtful; see the notes after them.", "structure": {"cell": {"a": 4.441, "b": 10.36, "c": 7.611}, "sites": [["La", "4a", 0, 0.0614, 0], ["Mg", "4a", 0, 0.3455, 0.1814], ["Pt", "4a", 0, 0.218, 0.4865], ["Al", "4a", 0, 0.3386, 0.7934]], "relaxed_in": "r²SCAN", "starting_structure": "a calculated one from the Open Quantum Materials Database"}, "values": {"sites": {"La": {"Vzz_1e21_V_per_m2": 12.0, "asymmetry": 0.09, "isotope": "139La", "quadrupole_coupling_size_MHz": 59.9, "highest_NQR_line_MHz": 12.8}, "Mg": {"Vzz_1e21_V_per_m2": 1.19, "asymmetry": 0.23, "isotope": "25Mg", "quadrupole_coupling_size_MHz": 5.73, "highest_NQR_line_MHz": 1.7}, "Pt": {"Vzz_1e21_V_per_m2": 41.1, "asymmetry": 0.12, "Vzz_axis": "towards a neighbouring La"}, "Al": {"Vzz_1e21_V_per_m2": 1.37, "asymmetry": 0.5, "isotope": "27Al", "quadrupole_coupling_size_MHz": 4.85, "highest_NQR_line_MHz": 1.39}}}, "ground_state": {"method": "r²SCAN", "program": "dft", "energy_above_hull_meV_per_atom": 14, "magnetic_order": "none"}, "notes_on_the_results": {"notes": ["Among the atoms of Pt, Vzz lies along 2 different directions.", "By Löwdin's projections in the DFT code, Pt's d orbitals hold 9.11 electrons, and dxy + dx²−y² − (dxz + dyz)/2 − dz² is 0.00, with z along the axis of Vzz. These counts move charge from anions to cations, so they compare only between sites with like neighbours, and to about 0.03 electron. A positive imbalance makes Vzz more positive, but uneven p orbitals, which aren't counted, often outweigh it.", "The gradient at Pt is what is left of large parts that cancel.", "At La, Mg and Al, a coarser mesh of k-points may change the gradient by up to a quarter, or by 0.04 × 10²¹ V/m² where it is small."]}, "run_times": {"this_property": ["r²SCAN single point with electric field gradients (8 atoms, 2,240 k-points): 6.2 min on 4 vCPUs (Intel Xeon).", "r²SCAN single point with electric field gradients on a coarser k-mesh as a check (8 atoms, 1,080 k-points): 1.7 min on 4 vCPUs (Intel Xeon).", "r²SCAN single point (8 atoms, 540 k-points): 51 s on 4 vCPUs (AMD EPYC).", "Together these used 35 vCPU-minutes."]}}